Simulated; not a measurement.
{"formula": "MgHgSi2As4", "space_group": "I-4", "property": "orbital make-up of the electronic states", "method": {"name": "r²SCAN, with Löwdin's projections of the states", "program": "our DFT code", "known_error": "In our tests on 61 crystals, our DFT code and VASP agreed within 0.05 eV on a centre and 1 point on a share nine times in ten, but another choice of orbitals often changes a share by 10 to 60% of itself, and typically moves a centre by 0.1 eV, or by 0.3 for an early metal's d and 0.7 for a metal's p."}, "notes": ["Our DFT code projects the states on free atoms' orbitals, made orthogonal by Löwdin's method, and our own script averages over energy, so counts and shares are approximate.", "A shell's centre is the mean energy of the middle 80% of its filled states, over all its element's atoms, and its marks are the means around their 10% and 90% points. Its count includes its share of the bonds, so a formally empty shell has one too.", "Energies are from the valence-band top, and states are counted down to −17 eV. A shell may have gaps between its marks, so its centre is a mean and needn't be a level. Weight in a distant band can pull a mark far out, and the centre too.", "The shares of the highest filled and the lowest empty state are means over any states that are degenerate with them. Those within 0.3 eV can differ, since a flatter band nearby can outweigh that state.", "These states are calculated without spin–orbit coupling, which would split Hg 5d."], "caution": "Some of these results are doubtful; see the notes after them.", "values": {"filled_shells": {"Hg 5d": {"electrons_per_atom": 9.9, "centre_eV": -6.78, "lower_mark_eV": -7.3, "upper_mark_eV": -5.8}, "Si 3p": {"electrons_per_atom": 2.4, "centre_eV": null, "lower_mark_eV": null, "upper_mark_eV": -1.8}, "As 4s": {"electrons_per_atom": 1.6, "centre_eV": -10.76, "lower_mark_eV": -12.6, "upper_mark_eV": -4.7}, "As 4p": {"electrons_per_atom": 4.0, "centre_eV": -2.67, "lower_mark_eV": -6.5, "upper_mark_eV": -0.5}}, "shares_within_0.3_eV_of_the_valence_band_top_percent": {"As 4p": 87, "Hg 5d": 3, "Si 3p": 3, "As 4s": 1, "the rest": 6}, "shares_within_0.3_eV_of_the_conduction_band_bottom_percent": {"As 4p": 21, "As 4s": 20, "Si 3p": 11, "the rest": 48}, "shares_of_the_highest_filled_state_percent": {"As 4p": 86, "Si 3p": 4, "Hg 5d": 3, "the rest": 6}, "shares_of_the_lowest_empty_state_percent": {"As 4s": 29, "As 4p": 15, "the rest": 55}}, "structure": {"cell": {"a": 5.901, "c": 10.878}, "sites": [["Mg", "2a", 0, 0, 0], ["Hg", "2c", 0, 0.5, 0.25], ["Si", "2b", 0, 0, 0.5], ["Si", "2d", 0, 0.5, 0.75], ["As", "8g", 0.2115, 0.2543, 0.6225]], "relaxed_in": "r²SCAN", "starting_structure": "a calculated one from the Open Quantum Materials Database"}, "ground_state": {"method": "r²SCAN", "program": "our DFT code", "energy_above_hull_meV_per_atom": 17, "magnetic_order": "none"}, "notes_on_the_results": {"notes": ["Part of Si 3p lies far down, among the s bands, which pull its lower mark down to −11.2 eV, and can pull its centre too, which comes out at −4.99 eV, so neither is given as a value.", "The rest of the states lies in shells that aren't named, such as most elements' outer s, or in no orbital, as between the atoms. At the conduction-band bottom it is so large that the named shells are a poor description. Most metals' empty p shells aren't projected on, so their neighbours' counts and shares take in part of that weight.", "The remaining notes are on the crystal's structure and ground state.", "Without spin–orbit coupling, a narrow gap in r²SCAN of a compound of Sb, Te, Hg or Tl can be too wide as well as too narrow."]}, "run_times": {"this_property": ["Our DFT code, r²SCAN single point with density of states (8 atoms, 5×5×5 k-mesh, 11×11×11 k-mesh for the density of states): 18 s on 16 vCPUs (AMD EPYC)."]}}